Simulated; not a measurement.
{"formula": "K3AlAs2", "space_group": "P-1", "property": "point defect", "of": {"defect": "As vacancy", "site": ["As", "2i", 0.1337, 0.9061, 0.54]}, "method": {"name": "DD-RSH-CAM supercell at one k-point, with the atoms held where r²SCAN+rVV10 left them after a search in PBEsol, and corrected for its size", "program": "VASP 6.6.1, with our DFT code for the band gap and the permittivities, and pydefect 0.10.1 for the correction", "known_error": "Seven anion vacancies' levels were 0.2 eV from measured ones on average."}, "notes": ["A shallow level's depth isn't the hybrid's own, since the model takes its mass and permittivity from the study in r²SCAN."], "caution": "Some of these results are doubtful; see the notes after them.", "structure": {"cell": {"a": 8.983, "b": 12.05, "c": 15.443, "alpha": 96.96, "beta": 106.77, "gamma": 108}, "sites": [["K", "2i", 0.0122, 0.2611, 0.317], ["K", "2i", 0.0182, 0.101, 0.6941], ["K", "2i", 0.0698, 0.3923, 0.5897], ["K", "2i", 0.1531, 0.5812, 0.9757], ["K", "2i", 0.1701, 0.0747, 0.1562], ["K", "2i", 0.2157, 0.5809, 0.257], ["K", "2i", 0.3061, 0.8743, 0.9796], ["K", "2i", 0.3323, 0.7443, 0.6179], ["K", "2i", 0.3847, 0.3994, 0.8519], ["K", "2i", 0.3994, 0.8793, 0.4155], ["K", "2i", 0.4198, 0.0698, 0.7543], ["K", "2i", 0.4643, 0.4178, 0.3086], ["Al", "2i", 0.0867, 0.2318, 0.9468], ["Al", "2i", 0.1683, 0.1109, 0.5098], ["Al", "2i", 0.4173, 0.3559, 0.5088], ["Al", "2i", 0.4287, 0.2815, 0.0771], ["As", "2i", 0.1337, 0.9061, 0.54], ["As", "2i", 0.172, 0.7942, 0.1586], ["As", "2i", 0.2269, 0.373, 0.0948], ["As", "2i", 0.2775, 0.1284, 0.9315], ["As", "2i", 0.2852, 0.5112, 0.4614], ["As", "2i", 0.3023, 0.6635, 0.8147], ["As", "2i", 0.3071, 0.1582, 0.3916], ["As", "2i", 0.3661, 0.2797, 0.646]], "relaxed_in": "r²SCAN+rVV10", "starting_structure": "a measured one from the Crystallography Open Database"}, "values": {"host_band_gap_eV": 1.61, "stable_charges": [3, 2, 1, 0], "further_charges_may_be_stable": true, "transition_levels": [{"charges": "+3/+2", "above_valence_band_eV": 0.5, "below_conduction_band_eV": 1.1}, {"charges": "+2/+1", "above_valence_band_eV": 0.9, "below_conduction_band_eV": 0.71}, {"charges": "+1/0", "above_valence_band_eV": 1.58, "below_conduction_band_eV": 0.03, "kind": "shallow donor"}]}, "ground_state": {"method": "r²SCAN+rVV10", "program": "our DFT code", "energy_above_hull_meV_per_atom": 0, "magnetic_order": "none"}, "notes_on_the_results": {"notes": ["Charges from +3 to +1 were calculated, in a supercell of 96 atoms whose images lie 12.6 Å apart. There, at one mean-value k-point, away from Γ, VASP relaxed nine defect structures with PBEsol, and then, with r²SCAN+rVV10, the best at each charge that the defect held. A relaxation stops, often at its first step in the second functional, once it is predicted to gain under 4 meV more in the first or 8 meV in the second, and that gain is counted. One that runs out of steps may have up to 50 meV left. The size correction (after Kumagai and Oba) uses a static permittivity of 9.0 to 13.5 by axis. Of three sites it is on the one that is lowest at a charge of +3, by 0.09 and 0.85 eV in PBEsol. Its other charges were started only there, and on another site its levels may differ. Of the eight sites that As has, only three were calculated.", "VASP then ran DD-RSH-CAM on three of the defect's structures and on the perfect cell, with the atoms held. Those are the states that were stable in r²SCAN or might become so, and the hybrid hasn't tested any other charge. The valence-band top is the perfect cell's highest level, moved by r²SCAN's step from its k-point to the true top, and the gap of 1.6 eV is DD-RSH-CAM's by our DFT code. DD-RSH-CAM's share of exact exchange falls from 100% at short range to 18% at long range, which is the inverse of the crystal's electronic permittivity, and is half way between at 0.4 Å.", "As the Fermi level rises through the gap, the defect's charge goes from +3 to +2, then +1, then 0. (+3/+2) lies 0.50 eV above the valence-band top and 1.10 eV below the conduction-band bottom. (+2/+1) lies 0.90 eV above the valence-band top and 0.71 eV below the conduction-band bottom. (+1/0) is shallow: no supercell had that charge, and a hydrogen-like model with a calculated band mass of 0.26 free-electron masses binds it by roughly 0.031 eV. No negative state was found to be stable in the gap.", "Counting from the valence-band top, the study from r²SCAN+rVV10's energies, in HSE06's gap of 1.2 eV, has (+3/+2) at 0.13 eV; (+2/+1) at 0.57 eV; (+1/0) shallow, about 0.031 eV from the conduction-band bottom by a hydrogen-like model. That puts (+3/+2) 1.02 eV and (+2/+1) 0.59 eV below HSE06's conduction-band bottom.", "At a charge of +3, its 2 nearest Al (at first 2.52 Å away) move about 0.45 Å outwards. At a charge of +2, with one unpaired electron and 48% of the atoms' spin on three As, one K and one Al, its 2 nearest Al (at first 2.52 Å away) move about 0.25 Å outwards. At a charge of +1, its 2 nearest Al (at first 2.52 Å away) move about 0.1 Å inwards.", "No run was made at a charge of 0, so a deeper state there isn't ruled out. No run was made at a negative charge, since the search stops where PBEsol shows no level of the defect's own for more electrons, so such a state isn't ruled out. No search was made for a distortion that traps its electron on the host's atoms, and one so light is taken to stay free.", "Another form of this crystal is 3 meV per atom lower, so this one may be unstable to a distortion that this supercell can't hold.", "The remaining notes are on the crystal's structure and ground state.", "At its size, the gap in r²SCAN+rVV10 is typically 20 to 40% too narrow, by our tests, and can be under half the real one."]}, "run_times": {"this_property": ["Our DFT code, r²SCAN DFPT permittivity and Born charges with their ground state (48 atoms, 18 k-points, further k-points of its own for the field's response): 18 min on 16 vCPUs (Intel Xeon).", "Our DFT code, RPA@r²SCAN dielectric matrix at one q-point with its ground state (48 atoms, 1 k-point, 6,178 empty bands, 100 eV screening cutoff): 13 min on 16 vCPUs (Intel Xeon).", "Our DFT code, DD-RSH-CAM single point (48 atoms, 4 k-points): 12 min on 32 vCPUs (AMD EPYC).", "Our DFT code, r²SCAN single point, 2 runs (48 atoms): 19 s (8 k-points) and 29 s (30 k-points) on 16 vCPUs.", "Our DFT code, r²SCAN single point with band energies, 3 runs (48 atoms, 18 k-points): from 20 s (bands at 7 k-points) to 2.4 min (bands at 94 k-points) on 16 vCPUs, summing to 3.6 min.", "Our DFT code, HSE06 single point (48 atoms, 4 k-points): 14 min on 32 vCPUs (Intel Xeon).", "Our DFT code, r²SCAN DFPT Γ-point phonons, permittivity and Born charges with their ground state (48 atoms, 18 k-points, further k-points of its own for the field's response): 93 min on 16 vCPUs (Intel Xeon).", "pydefect, finite-size charge corrections, 15 runs: 2 to 4 s each on 4 vCPUs, summing to 36 s.", "Its runs, timed or not, include those on the perfect crystal, and the semilocal search for the defect's structures."]}}